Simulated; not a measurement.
{"formula": "CuNiF2", "space_group": "R-3m", "property": "magnetic moments under pressure", "method": {"name": "r²SCAN+U+rVV10 (U = 2.4 eV on Ni), from cells of slightly less and more volume with the shape and atoms relaxed, at 0 K", "program": "dft", "known_error": "In our tests of r²SCAN on three strongly magnetic metals, the net moment's fall with pressure was within 12% of the measured one in two of them, but three times too small in YFe₂, and in 29 crystals whose d ln m/d ln V was 1 or more, another meta-GGA found no magnetic order in half, and typically differed by a factor of two in the rest."}, "notes": ["The remaining notes are on the crystal's structure and ground state.", "r²SCAN+U+rVV10 can choose the wrong magnetic order, or give one to a crystal that really has none."], "caution": "The crystal's structure or ground state is in some doubt; see the notes after the results.", "values": {"log_moment_slope_with_log_volume": 0.03, "hydrostatic_bulk_modulus_GPa": 25.9}, "structure": {"cell": {"a": 2.858, "c": 23.478}, "sites": [["Cu", "3a", 0, 0, 0], ["Ni", "3b", 0, 0, 0.5], ["F", "6c", 0, 0, 0.1203]], "relaxed_in": "r²SCAN+U+rVV10 (U = 2.4 eV on Ni)", "starting_structure": "a calculated one from the Alexandria database"}, "ground_state": {"method": "r²SCAN+U+rVV10", "program": "dft", "energy_above_hull_meV_per_atom": 529, "magnetic_order": "ferromagnetic", "kind_of_order_is_decided_in_this_method": false}, "notes_on_the_results": {"notes": ["With 2% less and more volume (steps of 0.02 in ln V), and the shape and atoms relaxed, in the same magnetic order, the pressure changes by +0.56 and −0.47 GPa, which is a bulk modulus of 25.9 GPa. Each 1% of volume changes a by 0.11% and c by 0.77%.", "The integral of the spin density's size, which is 0.51 μB per atom, changes by −0.06% when squeezed and by +0.04% when stretched, so d ln m/d ln V is 0.03. The net moment changes by −0.003 and +0.003 μB per formula unit.", "The remaining notes are on the crystal's structure and ground state.", "The magnetic order is undecided, since the lowest states are too close to rank with confidence.", "The crystal comes out as a metal with its U, which suits insulators: a U favours moments, and an order of charges or orbitals that would open a gap can be missed."]}, "run_times": {"this_property": ["r²SCAN+U+rVV10 relaxation in a fixed cell, 5 runs (4 atoms, 4,563 k-points, spin-polarised): from 16 s (1 step) to 23 s (3 steps) on 16 vCPUs (AMD EPYC), summing to 1.7 min."]}}